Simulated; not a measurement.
{"formula": "Zn2InSbO6", "space_group": "R3", "property": "dielectric response", "method": {"name": "r²SCAN perturbation theory, at 0 K", "program": "dft", "known_error": "In our tests against measurements, in r²SCAN, electronic permittivities of main-group and closed-shell compounds were typically 4% too high (65 crystals), and static ones under 20 were 4% off (85, mostly measured at room temperature)."}, "notes": ["The indices and the reflectance, at normal incidence, hold well below the gap and above the vibrations, and the polarisability is by Clausius and Mossotti's relation. A single permittivity is a mean over directions, and the single index and the reflectance follow from the mean electronic permittivity. The principal indices are listed lowest first, and the birefringence is their spread.", "Tensors have x along a and y in the plane of a and b, and a Born tensor is that of the atom at its site's listed position, with a row for each direction of the field. An element's sites are numbered in the structure's order.", "The listed frequencies are harmonic, at Γ and transverse, with each degenerate set given once. Stability away from Γ wasn't calculated.", "The static permittivity is for a cell that keeps its shape, so it leaves out any part from a piezoelectric strain.", "The values leave out spin–orbit coupling.", "The remaining notes are on the crystal's structure and ground state.", "The gap of an oxide of Zn, Cd, In or tetravalent Sn in r²SCAN is often half the real one."], "caution": "Some of these results are doubtful; see the notes after them.", "structure": {"cell": {"a": 5.281, "c": 14.074}, "sites": [["Zn", "3a", 0, 0, 0], ["Zn", "3a", 0, 0, 0.4951], ["In", "3a", 0, 0, 0.218], ["Sb", "3a", 0, 0, 0.7113], ["O", "9b", 0.0022, 0.7089, 0.6197], ["O", "9b", 0.0271, 0.339, 0.7808]], "relaxed_in": "r²SCAN", "starting_structure": "a calculated one, made by putting other elements into a structure from the Materials Project or the Crystallography Open Database and relaxing it with the learned potential PET-OMat"}, "values": {"static_permittivity": 15.6, "electronic_permittivity": 4.3, "ionic_permittivity": 11.3, "refractive_index": 2.07, "principal_refractive_indices": [2.05, 2.085, 2.085], "birefringence": 0.035, "reflectance_below_the_gap": 0.122, "electronic_polarisability_Å3_per_formula_unit": 14.2, "static_permittivity_tensor": [[12.4, 0, 0], [0, 12.4, 0], [0, 0, 22.0]], "electronic_permittivity_tensor": [[4.35, 0, 0], [0, 4.35, 0], [0, 0, 4.2]], "born_charges_e": [{"site": "Zn1", "mean": 2.29, "tensor": [[2.44, -0.01, 0], [0.01, 2.44, 0], [0, 0, 1.98]]}, {"site": "Zn2", "mean": 2.37, "tensor": [[2.36, 0.09, 0], [-0.09, 2.36, 0], [0, 0, 2.4]]}, {"site": "In", "mean": 3.54, "tensor": [[3.52, -0.25, 0], [0.25, 3.52, 0], [0, 0, 3.59]]}, {"site": "Sb", "mean": 4.71, "tensor": [[4.73, 0.24, 0], [-0.24, 4.73, 0], [0, 0, 4.68]]}, {"site": "O1", "mean": -2.14, "tensor": [[-2.01, 0.14, -0.11], [0.2, -2.29, -0.47], [-0.21, -0.46, -2.13]]}, {"site": "O2", "mean": -2.16, "tensor": [[-2.02, 0.09, 0.29], [0.09, -2.37, -0.46], [0.4, -0.52, -2.08]]}], "infrared_active_frequencies_cm-1": [106, 132, 149, 184, 198, 217, 255, 298, 307, 397, 412, 444, 489, 527, 541, 611, 648, 701], "permittivity_that_each_adds": [0.19, 2.65, 0.93, 0.01, 2.06, 1.51, 0.07, 0.07, 0.62, 0.0, 1.93, 0.02, 0.58, 0.16, 0.06, 0.23, 0.2, 0.0], "other_optical_frequencies_cm-1": [], "highest_polar_longitudinal_frequency_cm-1": 706}, "ground_state": {"method": "r²SCAN", "program": "dft", "energy_above_hull_meV_per_atom": 13, "magnetic_order": "none"}, "notes_on_the_results": {"notes": ["The k-mesh may be coarse for the vibrations. It wasn't refined further, since a small error in their forces would change the static permittivity by under 4%.", "Of the 11.3 that the ions add to the mean permittivity, 2.65 comes from the vibration at 132 cm⁻¹ (kinetic energy 71% Zn and 15% O), 2.06 from that at 198 cm⁻¹ (50% In, 36% O and 14% Zn) and 1.93 from that at 412 cm⁻¹ (85% O). The lowest vibration that adds 0.1 or more is at 106 cm⁻¹ (77% Zn and 11% Sb), and adds 0.19. The polar vibrations' mean frequency, weighted by what each adds and taken over inverse squares, is 188 cm⁻¹.", "The lowest optical vibration's kinetic energy is 77% Zn and 11% Sb, and the highest one's 100% O."]}, "run_times": {"this_property": ["r²SCAN DFPT Γ-point phonons, permittivity and Born charges with their ground state (10 atoms, 5×5×5 k-mesh, further k-points of its own for the field's response): 33 s on 16 vCPUs (AMD EPYC)."]}}